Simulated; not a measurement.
{"formula": "In6MoO12", "space_group": "R-3", "property": "Bader charges", "method": {"name": "r²SCAN, with Bader's analysis of the density", "program": "our DFT code", "known_error": "In our tests on over 100 crystals, our DFT code's and VASP's mean charges of an element differed by 0.01 e in the median, and by about 0.3 e at most, in perchlorates, where our DFT code's match a calculation with all the electrons."}, "notes": ["Sites are numbered by element in the order of the structure's list, and are given only where an element's atoms differ by 0.05 e or more.", "A Bader charge is not an oxidation state: in a salt it's usually smaller, and in an alloy it also counts how the atoms share the space.", "Our own script averages the atoms' charges, and gives any maximum of the density on a bond between two like atoms of a non-metal or metalloid to those atoms.", "The remaining notes are on the crystal's structure and ground state.", "The gap in r²SCAN is typically 20 to 30% too narrow, by our tests."], "structure": {"cell": {"a": 9.508, "c": 8.951}, "sites": [["In", "18f", 0.0336, 0.2497, 0.6445], ["Mo", "3a", 0, 0, 0], ["O", "18f", 0.0172, 0.1768, 0.8814], ["O", "18f", 0.0195, 0.2187, 0.3946]], "relaxed_in": "r²SCAN", "starting_structure": "a calculated one from the Alexandria database"}, "values": {"mean_charges_e": {"In": 2.0, "Mo": 2.91, "O": -1.24}, "charges_of_unlike_sites_e": {"O1": -1.2, "O2": -1.28}, "mean_basin_volumes_Å3": {"In": 11.8, "Mo": 8.5, "O": 12.8}}, "ground_state": {"method": "r²SCAN", "program": "our DFT code", "energy_above_hull_meV_per_atom": 32, "magnetic_order": "none"}, "run_times": {"this_property": ["Our DFT code, r²SCAN single point with Bader charges (19 atoms, 160 k-points): 26 s on 4 vCPUs (AMD EPYC)."]}}